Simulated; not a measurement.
{"formula": "Hf2PdAg3", "space_group": "P4mm", "property": "magnetic moments under pressure", "method": {"name": "r²SCAN, from cells of slightly less and more volume with the shape and atoms relaxed, at 0 K", "program": "dft", "known_error": "In our tests of r²SCAN on three strongly magnetic metals, the net moment's fall with pressure was within 12% of the measured one in two of them, but three times too small in YFe₂, and in 29 crystals whose d ln m/d ln V was 1 or more, another meta-GGA found no magnetic order in half, and typically differed by a factor of two in the rest."}, "notes": ["The values leave out spin–orbit coupling.", "The remaining notes are on the crystal's structure and ground state.", "r²SCAN can give a metal moments that are too large, or that the real one lacks, and can choose the wrong order."], "caution": "The crystal's structure or ground state is in some doubt; see the notes after the results.", "values": {"log_moment_slope_with_log_volume": 0.78, "hydrostatic_bulk_modulus_GPa": 141}, "structure": {"cell": {"a": 3.496, "c": 8.822}, "sites": [["Hf", "1a", 0, 0, 0], ["Hf", "1b", 0.5, 0.5, 0.4841], ["Pd", "1a", 0, 0, 0.3344], ["Ag", "1a", 0, 0, 0.6636], ["Ag", "1b", 0.5, 0.5, 0.1655], ["Ag", "1b", 0.5, 0.5, 0.824]], "relaxed_in": "r²SCAN", "starting_structure": "a calculated one from the Open Quantum Materials Database"}, "ground_state": {"method": "r²SCAN", "program": "dft", "energy_above_hull_meV_per_atom": 40, "magnetic_order": "antiferromagnetic", "kind_of_order_is_decided_in_this_method": false}, "notes_on_the_results": {"notes": ["With 2% less and more volume (steps of 0.02 in ln V), and the shape and atoms relaxed, in the same magnetic order, the pressure changes by +2.96 and −2.69 GPa, which is a bulk modulus of 141 GPa. Each 1% of volume changes a by 0.34% and c by 0.32%.", "The integral of the spin density's size, which is 0.07 μB per atom, changes by −1.50% when squeezed and by +1.60% when stretched, so d ln m/d ln V is 0.78.", "The remaining notes are on the crystal's structure and ground state.", "The magnetic order is undecided, since the lowest states are too close to rank with confidence."]}, "run_times": {"this_property": ["r²SCAN relaxation in a fixed cell, 5 runs (12 atoms, 392 k-points, spin-polarised): from 52 s (3 steps) to 2.4 min (1 step) on 16 vCPUs (Intel Xeon), summing to 6.5 min."]}}